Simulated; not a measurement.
{"molecule": "Zr(NHMe)(NMe2)3", "what": "The cross section and rate for the ionisation of tris(dimethylamido)(methylamido)zirconium by electrons, with its polarisability, in the gas", "formula": "C7H22N4Zr", "ligands": {"NHMe": "methylamido", "NMe2": "dimethylamido"}, "about": "Each species is calculated as one molecule in vacuum, in its lowest form found. Molecules are chosen to fill series, and some have never been made.", "series": ["The ions of M(NHMe)(NMe2)3, in the gas", "The ions of Zr(NMe2)3X, in the gas", "The ions of Zr(NHMe)X3, in the gas", "The ions of Zr(NHMe)₄₋ₙ(NMe2)ₙ, in the gas"], "method": {"structure": "The lowest form found of the neutral, a singlet, from starts that the learned potential OrbMol-v2 proposed. It was relaxed in ωB97X-D3(BJ), in PySCF.", "cross_section": "The binary-encounter-Bethe (BEB) model of Kim and Rudd (Phys. Rev. A 50, 3954), a formula with no fitted constant, on the binding and kinetic energies of Hartree–Fock orbitals from PySCF 2.15.1. Those are in def2-TZVP. The level with the largest share (91%) of the orbital that ωB97X-D3(BJ)'s ion lacks is moved to ωB97M-V's vertical ionisation energy, as is any that lies above that, and the others keep Hartree–Fock's energies, which are often too deep. The rates depend strongly on those levels, so they're rougher than the peak. It's the total over all the ions that a collision gives, but leaves out excitation followed by autoionisation. Orbitals of like energies are listed together. Atoms beyond Ne have that basis uncontracted, and SBKJC core potentials, after Huo and Kim (Chem. Phys. Lett. 319, 576). Ionisation from those cores is left out.", "on_G₀W₀'s_levels": "The same sum, on ωB97X-D3(BJ)'s orbitals in that basis, with their binding energies from PySCF's G₀W₀ (density-fitted, by analytic continuation), and with no level moved. Each estimates a band of the photoelectron spectrum, without spin–orbit coupling, though beyond about 20 eV a real band often breaks up into satellites. Levels that DFT puts deeper than 40 eV only keep DFT's energies, and are marked so. A level's make-up is Löwdin's, in the free atoms' orbitals.", "dipole_and_polarisability": "ωB97M-V without its VV10 term, in PySCF, with all electrons in x2c-TZVPPall and diffuse functions. The polarisability is the electronic part alone, from the dipole in small static fields."}, "checks_against_measurements": ["On 1 measured peak cross section of a transition metal's compound, BEB on Hartree–Fock's levels is off by 0.30 Å² (2.0%), but that is too few to judge. BEB on G₀W₀'s levels is off by 9.7%.", "The rates, and the cross sections away from the peak, aren't checked.", "On 23 measured first photoelectron bands of transition metals' compounds (mostly closed shells), G₀W₀ is off by a mean of 0.25 eV (2.6%) and at most 0.7 eV, which passes the limit of 5% that was set beforehand. Their deeper levels aren't checked.", "On 16 measured polarisabilities (of hydrides, halides, three metallocenes and OsO4), ωB97M-V is off by a mean of 0.31 Å³ (3.6%), which passes the limit of 6% that was set beforehand, as do its trends. It had no case like this one, so this counts as unchecked."], "vertical_ionisation_energy_eV": {"ωB97M-V": 7.46, "PBE0-D3(BJ)": 7.03, "r²SCAN-D4": 6.75, "B2GP-PLYP-D3(BJ)": 7.4}, "Hartree–Fock_orbitals_[binding_eV,kinetic_eV,electrons]": [[8.7, 41.0, 2, "moved to the ionisation energy"], [9.1, 40.1, 2], [9.3, 38.9, 2], [9.7, 38.4, 2], [12.0, 41.6, 4], [12.2, 42.1, 2], [12.5, 39.6, 2], [13.7, 33.7, 6], [14.4, 27.5, 6], [14.8, 35.4, 2], [15.5, 27.0, 2], [16.0, 33.4, 6], [16.5, 27.6, 8], [16.7, 27.1, 2], [17.0, 29.3, 4], [22.1, 39.8, 6], [23.6, 38.7, 2], [25.6, 36.7, 6], [30.4, 47.7, 2], [31.5, 47.0, 6], [40.9, 40.3, 6], [68.0, 27.7, 2], [305.9, 436.0, 14], [422.0, 601.9, 8]], "BEB_cross_section_Å²": {"8 eV": 0.119, "10 eV": 0.846, "12 eV": 2.1, "15 eV": 4.85, "20 eV": 11.6, "30 eV": 22.0, "50 eV": 30.8, "70 eV": 32.8, "100 eV": 32.2, "200 eV": 25.7, "500 eV": 15.1, "1000 eV": 9.19}, "its_peak": {"eV": 76, "Å²": 32.9}, "BEB_rate_coefficient_for_Maxwellian_electrons_m³_per_s": {"kT = 2 eV": {"value": 1.2e-15, "with_the_methods'_highest_and_lowest_ionisation_energies": [1.2e-15, 1.6e-15]}, "kT = 3 eV": {"value": 7.8e-15, "with_the_methods'_highest_and_lowest_ionisation_energies": [7.8e-15, 9e-15]}, "kT = 5 eV": {"value": 4.5e-14, "with_the_methods'_highest_and_lowest_ionisation_energies": [4.5e-14, 4.8e-14]}, "kT = 10 eV": {"value": 2.2e-13, "with_the_methods'_highest_and_lowest_ionisation_energies": [2.2e-13, 2.3e-13]}}, "on_G₀W₀'s_levels": {"G₀W₀_levels_[binding_eV,kinetic_eV,electrons,make-up]": [[7.7, 42.3, 2, "74% N 2p"], [8.0, 41.3, 2, "75% N 2p"], [8.3, 39.8, 2, "61% N 2p"], [8.6, 39.3, 2, "67% N 2p"], [10.8, 43.4, 6, "45% N 2p"], [11.2, 41.5, 2, "43% N 2p, 21% H 1s"], [12.8, 34.0, 6, "52% C 2p, 33% H 1s"], [13.6, 28.2, 6, "58% C 2p, 38% H 1s"], [13.7, 35.4, 2, "40% C 2p, 30% N 2p"], [14.4, 27.4, 2, "54% C 2p, 30% H 1s"], [14.8, 33.8, 6, "49% C 2p, 27% N 2p"], [15.1, 28.5, 8, "50% C 2p, 24% H 1s"], [15.3, 27.1, 2, "51% C 2p, 25% H 1s"], [15.4, 31.6, 2, "38% C 2p, 31% N 2p"], [15.7, 27.7, 2, "46% C 2p, 23% H 1s"], [19.5, 40.9, 6, "32% H 1s, 23% C 2p"], [20.9, 39.9, 2, "35% H 1s, 28% C 2s"], [22.6, 37.9, 6, "48% C 2s, 31% H 1s"], [25.9, 48.3, 2, "45% N 2s, 20% C 2s"], [26.7, 47.6, 6, "40% N 2s, 28% C 2s"], [35.6, 40.1, 6, "94% Zr 4p"], [59.6, 27.7, 2, "95% Zr 4s", "DFT's"], [279.9, 435.5, 14, "99% C 1s", "DFT's"], [391.0, 601.4, 8, "100% N 1s", "DFT's"]], "BEB_cross_section_Å²": {"8 eV": 0.0681, "10 eV": 1.43, "12 eV": 3.28, "15 eV": 7.04, "20 eV": 15.4, "30 eV": 27.1, "50 eV": 36.4, "70 eV": 38.2, "100 eV": 37.0, "200 eV": 29.2, "500 eV": 17.0, "1000 eV": 10.3}, "its_peak": {"eV": 72, "Å²": 38.3}, "BEB_rate_coefficient_for_Maxwellian_electrons_m³_per_s": {"kT = 2 eV": 1.8e-15, "kT = 3 eV": 1.1e-14, "kT = 5 eV": 6.1e-14, "kT = 10 eV": 2.8e-13}, "agreement": "Its first level, at 7.66 eV, is 3% above ωB97M-V's vertical ionisation energy. Its peak is 16% above that on Hartree–Fock's levels, and its rate at kT = 3 eV is 43% above theirs."}, "in_ωB97M-V": {"dipole_moment_D": 0.4, "mean_polarisability_Å³": 25.8}, "atoms_in_ωB97X-D3(BJ)_Å": "Zr 0.000 0.000 0.000; C 2.024 -2.323 -0.629; N 1.808 -0.964 -0.153; H 1.069 -2.754 -0.975; H 2.409 -2.999 0.157; H 2.724 -2.369 -1.484; H 2.670 -0.551 0.183; C -1.896 -2.195 -0.786; N -1.499 -1.367 0.335; C -2.280 -1.620 1.525; H -1.746 -3.276 -0.585; H -1.304 -1.943 -1.684; H -2.963 -2.053 -1.053; H -3.361 -1.433 1.360; H -2.180 -2.668 1.874; H -1.955 -0.963 2.348; C 0.396 0.801 2.790; N 0.078 1.381 1.499; C -0.125 2.811 1.538; H 1.322 1.227 3.224; H -0.418 0.943 3.528; H 0.560 -0.290 2.695; H -0.365 3.187 0.531; H 0.778 3.347 1.891; H -0.958 3.091 2.214; C 0.374 1.084 -2.999; N -0.378 0.939 -1.774; C -1.712 1.505 -1.847; H -0.133 0.596 -3.857; H 0.519 2.149 -3.271; H 1.368 0.624 -2.888; H -1.693 2.597 -2.034; H -2.325 1.038 -2.644; H -2.252 1.349 -0.893", "run_times": ["ωB97X-D3(BJ) relaxations of a neutral species, with its vibrations, and its single points in four functionals and with spin–orbit coupling, and its ions at that structure, its Hartree–Fock orbitals and its dipole in small fields, in PySCF (34 atoms): 3,658 s on 16 vCPUs (AMD EPYC).", "ωB97X-D3(BJ) single points of a neutral and its cation, with the neutral's Hartree–Fock orbitals and G0W0 levels, in PySCF (34 atoms): 746 s on 16 vCPUs (Intel Xeon)."]}